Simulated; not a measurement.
{"formula": "Sr2ZrF8", "space_group": "C2/m", "property": "refractive index and optical absorption", "method": {"name": "r²SCAN by independent particles, moved to HSE06's gap, without excitons, local fields, phonons or spin–orbit coupling", "program": "dft", "known_error": "In our tests on 54 crystals with direct gaps over 1.2 eV, it missed the refractive index measured below the gap by 3% on average, while Abbe numbers were about a quarter too high, and absorption near the edge was often only half the measured."}, "notes": ["The onsets rest on HSE06's gap, which is too narrow in such halides, and leave out excitons, which lower a real edge and so take back part of that error. In our tests on five, that gap lay from 1.5 eV under the measured edge of absorption to 0.3 above it.", "The remaining notes are on the crystal's structure and ground state.", "The gap of a halide in r²SCAN is typically 25 to 35% too narrow, by our tests."], "structure": {"cell": {"a": 15.618, "b": 3.863, "c": 5.097, "beta": 106.52}, "sites": [["Sr", "4i", 0.3292, 0, 0.3217], ["Zr", "2a", 0, 0, 0], ["F", "4i", 0.0889, 0, 0.3816], ["F", "4i", 0.1209, 0, 0.9194], ["F", "4i", 0.2718, 0, 0.7425], ["F", "4i", 0.4844, 0, 0.2061]], "relaxed_in": "r²SCAN", "starting_structure": "a calculated one from the Alexandria database"}, "values": {"refractive_index_at_long_wavelengths": 1.55, "electronic_permittivity": 2.39, "refractive_index_at_589_nm": 1.56, "refractive_index_at_589_nm_by_polarisation": {"perpendicular to the ab plane": 1.55, "along b": 1.55, "along a": 1.56}, "birefringence_at_long_wavelengths": 0.012, "birefringence_at_589_nm": 0.012, "abbe_number": 86, "onset_of_direct_absorption_at_1_per_μm_eV": 7.8, "onset_above_band_gap_eV": 0.07, "onset_of_direct_absorption_at_10_per_μm_eV": 8.11, "direct_absorption_at_589_nm_per_μm": 0, "efficiency_of_an_ideal_solar_cell_0.5_μm_thick_by_direct_absorption_percent": 0.0}, "ground_state": {"method": "r²SCAN", "program": "dft", "energy_above_hull_meV_per_atom": 66, "magnetic_order": "none"}, "notes_on_the_results": {"notes": ["Every transition is moved up by 1.53 eV, which makes the least direct gap 7.76 eV, as in HSE06. The band gap in HSE06 is 7.73 eV, and without phonons nothing is absorbed between the two.", "The transition across r²SCAN's least direct gap, at Γ, is weak: its Kane energy 2|p|²/m is 0.01 eV, as a mean over polarisations. The first transition at that point whose mean Kane energy is 1 eV or more lies 2.01 eV higher.", "Some polarisation reaches 1 per μm at 7.79 eV, and at 7.88 eV all of them do, a spread of 0.09 eV. The first polarisation lies nearly perpendicular to the bc plane and the last along c, 84° apart.", "Up to 15 eV, the mean ε₂, smoothed by 0.1 eV, has peaks of 0.86 at 8.9 eV, 1.7 at 9.9 eV, 2.2 at 11.4 eV and 4.1 at 13.1 eV."]}, "run_times": {"this_property": ["HSE06 single point with band energies (11 atoms, 36 k-points, bands at 7 k-points): 12 s on 16 vCPUs (AMD EPYC).", "r²SCAN single point with independent-particle optics (11 atoms, 120 k-points, 94 bands, k·p interpolation between the k-points): 54 s on 4 vCPUs (AMD EPYC).", "r²SCAN single point with independent-particle optics (11 atoms, 120 k-points, 1 k-point for the optics, 38 empty bands): 15 s on 4 vCPUs (AMD EPYC).", "Together these used 7.8 vCPU-minutes."]}}